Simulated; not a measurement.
{"subject": "Diffusion of Re along the Σ11 (332)[1-10] symmetric tilt boundary of Mo (bcc)", "series": ["Solutes and the host's own atoms diffusing along the Σ11 (332)[1-10] symmetric tilt boundary of Mo (bcc), in which the moving element changes", "Diffusion of Re along grain boundaries of Mo (bcc), in which the boundary changes", "Diffusion of Re along the Σ11 (332)[1-10] symmetric tilt boundary of metals, in which the host changes"], "method": "Plane-wave PAW r²SCAN, at a cutoff of 450 eV, with no spin–orbit coupling, zero-point energy, tunnelling or entropy. The periodic cell has 152 sites and one defect, 10.3 Å from its images. Its size is fixed, as are the atoms at its second boundary, 13.0 Å away. The perfect crystal's cell has 128 sites, and meshes that are about as dense. A learned potential proposed the defect's forms and the hops between them, some of several atoms at once, within about 4.5 Å of the boundary. An optimiser of ours then relaxed on r²SCAN's forces the forms that might be lowest, and the forms and saddles of the lowest routes, aiming at 0.03 eV/Å, on 4 k-points and with a Gaussian smearing of 0.25 eV. Those runs had no spin. It passed by those of the host's hops that the potential, corrected by the case's DFT results, put about 0.3 eV or more under their route's top. Hops in which atoms pass from site to site in a ring round the cell were left out. Each relaxed hop was traced from end to end, in steps that move no atom by more than about 1 Å, so a short one may have no points but its ends and its top. No frequencies were calculated. Each energy is a single point on 24 k-points, with a search for lower electronic states, extrapolated from a smearing of 0.15 eV. There the program solves a few k-points and interpolates to the rest, and the search's trials take a coarser mesh. The other methods are such single points on r²SCAN's deciding structures, on 24 k-points, scaled to their own volume of Mo: PBEsol (330 eV, lengths × 0.9932) and RPBE (330 eV, lengths × 1.008). Lengths, charges and moments are r²SCAN's. A route is a chain of hops that carries Re on without end, at least partly along the named direction, and its migration barrier is its highest point over that defect's lowest form. A guest and its vacancy or extra atom travel together, within about half the cell's width, so routes on which they part are left out. Each activation energy counts from the lowest state in its own cell, so where the boundary binds the mover it can have a higher one than the crystal and still carry more. An activation energy adds the cost of forming that defect from the lowest state of Re in the same cell, with the host's atoms taken from or given to the perfect crystal.", "known_errors": "In random cases without a gap, a second search, twice as hard and on another potential, changed the easiest direction's value by 0.03 eV on average (2% of the mean value), and by over 0.1 eV in 4 of 32, and the other direction's by 0.02 eV on average (1% of the mean value), and by over 0.1 eV in 3 of 32. In tests, mostly of metals' grain boundaries, a new search in a cell of about twice the area changed the easiest direction's value by 0.15 eV on average (8% of the mean value), and by over 0.1 eV in 7 of 12, and the other direction's by 0.13 eV on average (6% of the mean value), and by over 0.1 eV in 3 of 11. One ordered boundary or interface at 0 K isn't a real one, which is more disordered and has many routes.", "lab_check": "This sort missed its lab check, of activation energies in metals. Differences between guests in one metal were off by 0.41 eV, or 148% of their measured size. Differences between metals' self-diffusion were off by 0.50 eV, or 54% of their measured size. Most guests' measurements are of the triple product, which includes segregation, and were compared with the route's top over the guest in the perfect crystal. The median of three of our higher-energy boundaries stood for a polycrystal. Each was taken in its easiest direction, though a real polycrystal needs the harder ones too.", "clean_boundary": {"method": "r²SCAN", "crystal": "bcc", "sigma": 11, "disorientation_deg": 50.48, "energy_J_m2": 1.934, "excess_volume_A": 0.22, "work_of_separation_J_m2": 4.58, "roomiest_hole_radius_A": 2.0, "roomiest_hole_radius_in_the_bulk_A": 1.76, "repeat_in_coincidence_cells": 1, "found_by": "A search of 5,443 trials on interatomic potentials, ranked by the learned PET-MAD, varied the grains' slide, the boundary's number of atoms and its repeat, at the crystal's composition. r²SCAN relaxed the lowest candidates, and this is the lowest of those that ended soundly, or the simplest that ties with it. Another form lies within 3% of its energy."}, "in_the_perfect_crystal": [{"defect": "Re on a site", "searched": {"PET-MAD": {"starts": 5, "forms": 1}, "r²SCAN": {"forms": 1}}, "forms": [{"form": "A", "Re": {"neighbours_A": {"Mo": [2.72, 2.72, 2.72, 2.72, 2.72, 2.73, 2.73, 2.73, 3.14, 3.14, 3.14, 3.14, 3.14, 3.14]}, "next_atom_beyond_those_A": 4.45, "Voronoi_volume_A3": 15.6, "from_the_nearest_Mo_site_A": 0.0, "Bader_charge_e": -0.83}, "over_the_lowest_form_eV": {"r²SCAN": 0.0}}], "lowest_form_over_the_lowest_state_of_Re_here_eV": {"r²SCAN": 0.0, "PBEsol": 0.0, "RPBE": 0.0}}, {"defect": "Re in place of Mo, with one Mo vacancy", "searched": {"PET-MAD": {"starts": 25, "forms": 7, "paths": 17}, "r²SCAN": {"forms": 2, "paths": 1}}, "forms": [{"form": "A", "Re": {"neighbours_A": {"Mo": [2.69, 2.69, 2.69, 2.69, 2.75, 2.75, 2.75, 2.75, 3.14, 3.14, 3.14, 3.14, 3.18]}, "next_atom_beyond_those_A": 4.4, "Voronoi_volume_A3": 15.8, "from_the_nearest_Mo_site_A": 0.04, "Bader_charge_e": -0.88}, "emptiest_Mo_site_before_it_was_emptied": {"neighbours_A": {"Mo": [2.73, 2.73, 2.73, 2.73, 2.73, 2.73, 2.73, 2.73, 3.15, 3.15, 3.15, 3.15, 3.15, 3.15]}, "next_atom_beyond_those_A": 4.46, "Voronoi_volume_A3": 15.6}, "nearest_atom_to_that_site_now_A": 2.7, "Re_to_that_A": 3.11, "over_the_lowest_form_eV": {"r²SCAN": 0.0}}, {"form": "B", "Re": {"neighbours_A": {"Mo": [2.69, 2.7, 2.7, 2.7, 2.72, 2.72, 2.72, 3.13, 3.13, 3.13, 3.14, 3.14, 3.14]}, "next_atom_beyond_those_A": 4.44, "Voronoi_volume_A3": 16.9, "from_the_nearest_Mo_site_A": 0.01, "Bader_charge_e": -0.75}, "emptiest_Mo_site_before_it_was_emptied": {"neighbours_A": {"Mo": [2.73, 2.73, 2.73, 2.73, 2.73, 2.73, 2.73, 2.73, 3.15, 3.15, 3.15, 3.15, 3.15, 3.15]}, "next_atom_beyond_those_A": 4.46, "Voronoi_volume_A3": 15.6}, "nearest_atom_to_that_site_now_A": 2.7, "Re_to_that_A": 2.74, "over_the_lowest_form_eV": {"r²SCAN": 0.05}}], "lowest_form_over_the_lowest_state_of_Re_here_eV": {"r²SCAN": 2.89, "PBEsol": 2.83, "RPBE": 2.6}, "main_hops": [{"hop": 1, "between_forms": ["B", "B"], "atoms_that_move_A": [["Re", 2.75]], "Re_at_the_top": {"neighbours_A": {"Mo": [2.65, 2.65, 2.65, 2.65, 2.65, 2.65]}, "next_atom_beyond_those_A": 3.36, "Voronoi_volume_A3": 19.1, "Bader_charge_e": -0.56}, "top_over_its_two_ends_eV": {"r²SCAN": [1.63, 1.63]}, "top_over_the_lowest_form_eV": {"r²SCAN": 1.68}}], "lowest_route_in_any_direction": {"hops_in_a_repeat": 5, "repeat_A": 2.74, "highest_hop": 1, "migration_barrier_eV": {"r²SCAN": 1.68, "PBEsol": 1.49, "RPBE": 1.44}}}, {"defect": "Re as an interstitial, or on a site beside an interstitial Mo atom", "not_calculated": "The learned potential put this defect's forms, and any routes that it found, over 1 eV above another's."}], "at_the_boundary": [{"defect": "Re on a site", "searched": {"PET-MAD": {"starts": 23, "forms": 10}, "r²SCAN": {"forms": 3}}, "forms": [{"form": "A", "Re": {"height_A": 0.66, "neighbours_A": {"Mo": [2.53, 2.55, 2.64, 2.64, 2.65, 2.88, 2.94, 2.98, 2.98, 2.99, 2.99, 3.11]}, "next_atom_beyond_those_A": 4.2, "Voronoi_volume_A3": 15.4, "from_the_nearest_Mo_site_A": 0.03, "Bader_charge_e": -0.84}, "over_the_lowest_form_eV": {"r²SCAN": 0.0}}], "lowest_form_over_the_lowest_state_of_Re_here_eV": {"r²SCAN": 0.0, "PBEsol": 0.0, "RPBE": 0.0}}, {"defect": "Re in place of Mo, with one Mo vacancy", "searched": {"PET-MAD": {"starts": 188, "forms": 198, "paths": 379}, "r²SCAN": {"forms": 20, "paths": 16, "further_tops_looked_at": 19}}, "forms": [{"form": "A", "Re": {"height_A": 0.67, "neighbours_A": {"Mo": [2.47, 2.54, 2.6, 2.63, 2.63, 2.8, 2.95, 2.96, 2.97, 2.97, 3.06]}, "next_atom_beyond_those_A": 4.17, "Voronoi_volume_A3": 15.3, "from_the_nearest_Mo_site_A": 0.1, "Bader_charge_e": -0.89}, "emptiest_Mo_site_before_it_was_emptied": {"height_A": 0.65, "neighbours_A": {"Mo": [2.53, 2.55, 2.66, 2.66, 2.66, 2.92, 2.92, 3.0, 3.0, 3.01, 3.01, 3.11]}, "next_atom_beyond_those_A": 4.18, "Voronoi_volume_A3": 15.6}, "nearest_atom_to_that_site_now_A": 2.29, "Re_to_that_A": 3.01, "over_the_lowest_form_eV": {"r²SCAN": 0.0}}, {"form": "B", "Re": {"height_A": 0.68, "neighbours_A": {"Mo": [2.52, 2.54, 2.59, 2.64, 2.65, 2.84, 2.96, 2.96, 2.97, 2.98, 2.99, 3.1]}, "next_atom_beyond_those_A": 4.19, "Voronoi_volume_A3": 15.2, "from_the_nearest_Mo_site_A": 0.05, "Bader_charge_e": -0.83}, "emptiest_Mo_site_before_it_was_emptied": {"height_A": 0.65, "neighbours_A": {"Mo": [2.53, 2.55, 2.66, 2.66, 2.66, 2.92, 2.92, 3.0, 3.0, 3.01, 3.01, 3.11]}, "next_atom_beyond_those_A": 4.18, "Voronoi_volume_A3": 15.6}, "nearest_atom_to_that_site_now_A": 2.31, "Re_to_that_A": 4.47, "over_the_lowest_form_eV": {"r²SCAN": 0.09}}, {"form": "C", "Re": {"height_A": 2.1, "neighbours_A": {"Mo": [2.53, 2.53, 2.59, 2.7, 2.7, 2.75, 2.76, 2.96, 3.04, 3.04, 3.19]}, "next_atom_beyond_those_A": 4.06, "Voronoi_volume_A3": 15.7, "from_the_nearest_Mo_site_A": 0.37, "Bader_charge_e": -0.86}, "emptiest_Mo_site_before_it_was_emptied": {"height_A": 3.15, "neighbours_A": {"Mo": [2.55, 2.68, 2.71, 2.71, 2.71, 2.74, 2.74, 2.74, 3.14, 3.14, 3.14, 3.15, 3.25, 3.25]}, "next_atom_beyond_those_A": 4.34, "Voronoi_volume_A3": 15.3}, "nearest_atom_to_that_site_now_A": 1.9, "Re_to_that_A": 2.31, "over_the_lowest_form_eV": {"r²SCAN": 0.64}}, {"form": "D", "Re": {"height_A": 3.18, "neighbours_A": {"Mo": [2.5, 2.63, 2.63, 2.67, 2.68, 2.8, 2.81, 3.07, 3.1, 3.1, 3.17]}, "next_atom_beyond_those_A": 3.58, "Voronoi_volume_A3": 16.9, "from_the_nearest_Mo_site_A": 0.1, "Bader_charge_e": -0.7}, "emptiest_Mo_site_before_it_was_emptied": {"height_A": 1.87, "neighbours_A": {"Mo": [2.53, 2.66, 2.67, 2.68, 2.71, 2.71, 2.81, 2.81, 3.09, 3.09, 3.11, 3.15]}, "next_atom_beyond_those_A": 3.78, "Voronoi_volume_A3": 15.5}, "nearest_atom_to_that_site_now_A": 2.15, "Re_to_that_A": 2.77, "over_the_lowest_form_eV": {"r²SCAN": 0.72}}, {"form": "E", "Re": {"height_A": 0.75, "neighbours_A": {"Mo": [2.61, 2.71, 2.88, 2.92, 2.93, 2.94, 2.94, 3.05, 3.17, 3.26, 3.3]}, "next_atom_beyond_those_A": 3.38, "Voronoi_volume_A3": 19.0, "from_the_nearest_Mo_site_A": 0.25, "Bader_charge_e": -0.64}, "emptiest_Mo_site_before_it_was_emptied": {"height_A": 0.65, "neighbours_A": {"Mo": [2.53, 2.55, 2.66, 2.66, 2.66, 2.92, 2.92, 3.0, 3.0, 3.01, 3.01, 3.11]}, "next_atom_beyond_those_A": 4.18, "Voronoi_volume_A3": 15.6}, "nearest_atom_to_that_site_now_A": 2.29, "Re_to_that_A": 2.54, "over_the_lowest_form_eV": {"r²SCAN": 0.74}}, {"form": "F", "Re": {"height_A": 0.66, "neighbours_A": {"Mo": [2.53, 2.55, 2.67, 2.68, 2.85, 2.91, 2.94, 2.97, 3.05, 3.06, 3.07]}, "next_atom_beyond_those_A": 4.09, "Voronoi_volume_A3": 17.9, "from_the_nearest_Mo_site_A": 0.11, "Bader_charge_e": -0.78}, "emptiest_Mo_site_before_it_was_emptied": {"height_A": 0.96, "neighbours_A": {"Mo": [2.66, 2.66, 2.78, 2.81, 2.81, 2.87, 3.0, 3.0, 3.24, 3.24, 3.25, 3.25, 3.25, 3.43]}, "next_atom_beyond_those_A": 3.78, "Voronoi_volume_A3": 17.8}, "nearest_atom_to_that_site_now_A": 2.45, "Re_to_that_A": 2.54, "over_the_lowest_form_eV": {"r²SCAN": 1.26}}], "lowest_form_over_the_lowest_state_of_Re_here_eV": {"r²SCAN": 1.73, "PBEsol": 1.8, "RPBE": 1.65}, "main_hops": [{"hop": 1, "between_forms": ["one that isn't listed", "one that isn't listed"], "atoms_that_move_A": [["Re", 2.06]], "Re_at_the_top": {"height_A": 0.73, "neighbours_A": {"Mo": [2.5, 2.66, 2.66, 2.81, 2.96, 2.97, 3.04, 3.05]}, "next_atom_beyond_those_A": 3.23, "Voronoi_volume_A3": 19.0, "Bader_charge_e": -0.59}, "top_over_the_lowest_form_eV": {"r²SCAN": 1.69}}, {"hop": 2, "between_forms": ["C", "D"], "atoms_that_move_A": [["Re", 2.41]], "Re_at_the_top": {"height_A": 2.76, "neighbours_A": {"Mo": [2.46, 2.56, 2.56, 2.74, 3.0]}, "next_atom_beyond_those_A": 3.15, "Voronoi_volume_A3": 18.3, "Bader_charge_e": -0.56}, "top_over_its_two_ends_eV": {"r²SCAN": [1.06, 0.98]}, "top_over_the_lowest_form_eV": {"r²SCAN": 1.7}}, {"hop": 3, "between_forms": ["one that isn't listed", "one that isn't listed"], "atoms_that_move_A": [["Re", 2.37], ["Mo", 1.13]], "Re_at_the_top": {"height_A": 2.11, "neighbours_A": {"Mo": [2.5, 2.7, 2.71, 2.77, 2.79, 2.8, 3.0, 3.02, 3.29, 3.32]}, "next_atom_beyond_those_A": 3.69, "Voronoi_volume_A3": 18.5, "Bader_charge_e": -0.64}, "top_over_the_lowest_form_eV": {"r²SCAN": 1.71}}, {"hop": 4, "between_forms": ["E", "F"], "atoms_that_move_A": [["Re", 2.43]], "Re_at_the_top": {"height_A": 0.64, "neighbours_A": {"Mo": [2.58, 2.64, 2.65, 2.7, 2.78, 2.93, 3.09, 3.15]}, "next_atom_beyond_those_A": 3.35, "Voronoi_volume_A3": 19.7, "Bader_charge_e": -0.61}, "top_over_its_two_ends_eV": {"r²SCAN": [1.25, 0.73]}, "top_over_the_lowest_form_eV": {"r²SCAN": 1.99}}], "lowest_route_along_[1-10]": {"hops_in_a_repeat": 14, "repeat_A": {"[1-10]": 4.46, "[11-3]": 0.0}, "highest_hop": 4, "migration_barrier_eV": {"r²SCAN": 1.99, "PBEsol": 1.89, "RPBE": 1.79}}, "lowest_route_along_[11-3]": {"hops_in_a_repeat": 26, "repeat_A": {"[1-10]": 0.0, "[11-3]": 5.22}, "highest_hop": 3, "migration_barrier_eV": {"r²SCAN": 1.71, "PBEsol": 1.52, "RPBE": 1.5}}}, {"defect": "Re as an interstitial, or on a site beside an interstitial Mo atom", "searched": {"PET-MAD": {"starts": 154, "forms": 142, "paths": 1710}, "r²SCAN": {"forms": 38, "paths": 20, "further_tops_looked_at": 52}}, "forms": [{"form": "A", "Re": {"height_A": 0.66, "neighbours_A": {"Mo": [2.58, 2.58, 2.6, 2.61, 2.7, 2.72, 2.91, 2.96, 2.98, 3.05, 3.07, 3.1]}, "next_atom_beyond_those_A": 4.24, "Voronoi_volume_A3": 15.4, "from_the_nearest_Mo_site_A": 0.13, "Bader_charge_e": -0.83}, "Mo_atom_farthest_off_a_site": {"height_A": 0.91, "neighbours_A": {"Mo": [2.29, 2.42, 2.48, 2.65, 2.65, 2.75, 2.76, 2.88, 2.89]}, "next_atom_beyond_those_A": 3.15, "Voronoi_volume_A3": 14.0, "from_the_nearest_Mo_site_A": 1.76}, "Re_to_that_A": 4.24, "host_atoms_well_off_their_sites": 1, "over_the_lowest_form_eV": {"r²SCAN": 0.0}}, {"form": "B", "Re": {"height_A": 0.71, "neighbours_A": {"Mo": [2.38, 2.39, 2.43, 2.68, 2.68, 2.73, 2.74, 2.84, 2.84]}, "next_atom_beyond_those_A": 3.34, "Voronoi_volume_A3": 14.2, "from_the_nearest_Mo_site_A": 1.82, "Bader_charge_e": -0.77}, "over_the_lowest_form_eV": {"r²SCAN": 0.01}}, {"form": "C", "Re": {"height_A": 0.65, "neighbours_A": {"Mo": [2.56, 2.58, 2.59, 2.63, 2.63, 2.84, 2.94, 2.94, 2.99, 3.01, 3.08, 3.13]}, "next_atom_beyond_those_A": 4.19, "Voronoi_volume_A3": 15.4, "from_the_nearest_Mo_site_A": 0.11, "Bader_charge_e": -0.83}, "Mo_atom_farthest_off_a_site": {"height_A": 0.81, "neighbours_A": {"Mo": [2.3, 2.36, 2.53, 2.69, 2.69, 2.74, 2.75, 2.87, 2.87]}, "next_atom_beyond_those_A": 3.14, "Voronoi_volume_A3": 14.1, "from_the_nearest_Mo_site_A": 1.81}, "Re_to_that_A": 4.28, "host_atoms_well_off_their_sites": 1, "over_the_lowest_form_eV": {"r²SCAN": 0.03}}, {"form": "D", "Re": {"height_A": 0.72, "neighbours_A": {"Mo": [2.39, 2.4, 2.42, 2.66, 2.69, 2.72, 2.74, 2.83, 2.84]}, "next_atom_beyond_those_A": 3.36, "Voronoi_volume_A3": 14.2, "from_the_nearest_Mo_site_A": 1.83, "Bader_charge_e": -0.77}, "over_the_lowest_form_eV": {"r²SCAN": 0.05}}, {"form": "E", "Re": {"height_A": 1.47, "neighbours_A": {"Mo": [2.41, 2.5, 2.64, 2.64, 2.75, 2.84, 2.93, 2.93, 3.05, 3.05]}, "next_atom_beyond_those_A": 3.14, "Voronoi_volume_A3": 15.4, "from_the_nearest_Mo_site_A": 0.58, "Bader_charge_e": -0.79}, "Mo_atom_farthest_off_a_site": {"height_A": 0.7, "neighbours_A": {"Mo": [2.38, 2.43, 2.69, 2.7, 2.72, 2.72, 2.86, 2.86], "Re": [2.41]}, "next_atom_beyond_those_A": 3.35, "Voronoi_volume_A3": 14.3, "from_the_nearest_Mo_site_A": 1.83}, "Re_to_that_A": 2.41, "host_atoms_well_off_their_sites": 1, "over_the_lowest_form_eV": {"r²SCAN": 0.25}}, {"form": "F", "Re": {"height_A": 2.88, "neighbours_A": {"Mo": [2.34, 2.46, 2.59, 2.6, 2.75, 2.8]}, "next_atom_beyond_those_A": 3.05, "Voronoi_volume_A3": 15.1, "from_the_nearest_Mo_site_A": 0.51, "Bader_charge_e": -0.74}, "Mo_atom_farthest_off_a_site": {"height_A": 0.89, "neighbours_A": {"Re": [2.34], "Mo": [2.43, 2.45, 2.62, 2.63, 2.79, 2.8, 2.84, 2.85]}, "next_atom_beyond_those_A": 3.19, "Voronoi_volume_A3": 14.0, "from_the_nearest_Mo_site_A": 1.83}, "Re_to_that_A": 2.34, "host_atoms_well_off_their_sites": 2, "over_the_lowest_form_eV": {"r²SCAN": 0.33}}, {"form": "G", "Re": {"height_A": 0.15, "neighbours_A": {"Mo": [2.38, 2.51, 2.65, 2.66, 2.74, 2.82, 2.82, 2.89, 3.05, 3.05]}, "next_atom_beyond_those_A": 3.26, "Voronoi_volume_A3": 15.5, "from_the_nearest_Mo_site_A": 1.11, "Bader_charge_e": -0.76}, "Mo_atom_farthest_off_a_site": {"height_A": 2.17, "neighbours_A": {"Mo": [2.32, 2.53, 2.65, 2.65, 2.78, 2.78, 2.86, 2.86], "Re": [2.38]}, "next_atom_beyond_those_A": 3.23, "Voronoi_volume_A3": 14.3, "from_the_nearest_Mo_site_A": 1.31}, "Re_to_that_A": 2.38, "host_atoms_well_off_their_sites": 2, "over_the_lowest_form_eV": {"r²SCAN": 0.53}}, {"form": "H", "Re": {"height_A": 3.0, "neighbours_A": {"Mo": [2.49, 2.53, 2.53, 2.55, 2.63, 2.76, 2.94, 2.99]}, "next_atom_beyond_those_A": 3.18, "Voronoi_volume_A3": 15.7, "from_the_nearest_Mo_site_A": 1.36, "Bader_charge_e": -0.72}, "host_atoms_well_off_their_sites": 3, "over_the_lowest_form_eV": {"r²SCAN": 0.57}}], "lowest_form_over_the_lowest_state_of_Re_here_eV": {"r²SCAN": 2.28, "PBEsol": 2.25, "RPBE": 2.09}, "main_hops": [{"hop": 1, "between_forms": ["B", "E"], "atoms_that_move_A": [["Re", 1.78], ["Mo", 1.22]], "Re_at_the_top": {"height_A": 1.27, "neighbours_A": {"Mo": [2.34, 2.41, 2.54, 2.54, 2.67, 2.79, 2.9, 2.92]}, "next_atom_beyond_those_A": 3.43, "Voronoi_volume_A3": 15.4, "Bader_charge_e": -0.72}, "top_over_its_two_ends_eV": {"r²SCAN": [0.76, 0.52]}, "top_over_the_lowest_form_eV": {"r²SCAN": 0.77}}, {"hop": 2, "between_forms": ["one that isn't listed", "one that isn't listed"], "atoms_that_move_A": [["Mo", 1.8], ["Mo", 1.32], ["Mo", 0.99]], "Mo_at_the_top": {"height_A": 1.27, "neighbours_A": {"Mo": [2.31, 2.52, 2.59, 2.59, 2.66, 2.91, 2.91], "Re": [2.98]}, "next_atom_beyond_those_A": 3.27, "Voronoi_volume_A3": 15.7, "Bader_charge_e": 0.02}, "top_over_the_lowest_form_eV": {"r²SCAN": 0.79}}, {"hop": 3, "between_forms": ["one that isn't listed", "one that isn't listed"], "atoms_that_move_A": [["Re", 0.82]], "Re_at_the_top": {"height_A": 0.7, "neighbours_A": {"Mo": [2.6, 2.61]}, "next_atom_beyond_those_A": 2.87, "Voronoi_volume_A3": 18.0, "Bader_charge_e": -0.57}, "top_over_the_lowest_form_eV": {"r²SCAN": 0.81}}, {"hop": 4, "between_forms": ["G", "D"], "atoms_that_move_A": [["Mo", 1.13], ["Mo", 1.07], ["Mo", 1.0], ["Re", 0.99]], "Re_at_the_top": {"height_A": 0.34, "neighbours_A": {"Mo": [2.29, 2.42, 2.64, 2.64, 2.69, 2.84, 2.86, 2.86, 2.97, 2.97]}, "next_atom_beyond_those_A": 3.43, "Voronoi_volume_A3": 15.0, "Bader_charge_e": -0.81}, "top_over_its_two_ends_eV": {"r²SCAN": [0.32, 0.81]}, "top_over_the_lowest_form_eV": {"r²SCAN": 0.86}}, {"hop": 5, "between_forms": ["one that isn't listed", "one that isn't listed"], "atoms_that_move_A": [["Mo", 1.6], ["Mo", 1.27]], "Mo_at_the_top": {"height_A": 1.31, "neighbours_A": {"Mo": [2.31, 2.4]}, "next_atom_beyond_those_A": 2.74, "Voronoi_volume_A3": 15.9, "Bader_charge_e": -0.11}, "top_over_the_lowest_form_eV": {"r²SCAN": 1.06}}, {"hop": 6, "between_forms": ["H", "F"], "atoms_that_move_A": [["Mo", 1.4], ["Mo", 1.28], ["Re", 1.16]], "Re_at_the_top": {"height_A": 2.94, "neighbours_A": {"Mo": [2.36, 2.47, 2.48, 2.53]}, "next_atom_beyond_those_A": 2.79, "Voronoi_volume_A3": 15.4, "Bader_charge_e": -0.71}, "top_over_its_two_ends_eV": {"r²SCAN": [0.52, 0.77]}, "top_over_the_lowest_form_eV": {"r²SCAN": 1.1}}], "lowest_route_along_[1-10]": {"hops_in_a_repeat": 8, "repeat_A": {"[1-10]": 4.46, "[11-3]": 0.0}, "highest_hop": 6, "migration_barrier_eV": {"r²SCAN": 1.1, "PBEsol": 1.07, "RPBE": 1.03}}, "lowest_route_along_[11-3]": {"hops_in_a_repeat": 16, "repeat_A": {"[1-10]": 0.0, "[11-3]": 5.22}, "highest_hop": 4, "migration_barrier_eV": {"r²SCAN": 0.86, "PBEsol": 0.89, "RPBE": 0.83}}}], "result": {"in the perfect crystal": {"carried_in_r²SCAN_by": "Re in place of Mo, with one Mo vacancy", "activation_energy_eV": {"r²SCAN": 4.57, "PBEsol": 4.31, "RPBE": 4.05}}, "along [1-10]": {"carried_in_r²SCAN_by": "Re as an interstitial, or on a site beside an interstitial Mo atom", "activation_energy_eV": {"r²SCAN": 3.37, "PBEsol": 3.32, "RPBE": 3.12}}, "along [11-3]": {"carried_in_r²SCAN_by": "Re as an interstitial, or on a site beside an interstitial Mo atom", "activation_energy_eV": {"r²SCAN": 3.13, "PBEsol": 3.13, "RPBE": 2.92}}, "segregation_energy_eV_negative_if_bound": {"r²SCAN": -0.51, "PBEsol": -0.49, "RPBE": -0.48}, "easiest_top_over_the_lowest_state_in_the_perfect_crystal_eV": {"r²SCAN": 2.63, "PBEsol": 2.65, "RPBE": 2.44}, "easiest_direction_less_the_perfect_crystal_eV": {"r²SCAN": -1.44, "PBEsol": -1.18, "RPBE": -1.13}, "agreement": "The methods agree on the sign. In r²SCAN, PBEsol and RPBE the activation energy is lower along the boundary. They span 0.31 eV, or 22% of the largest.", "with_the_segregation_energy_counted": {"about": "That difference plus the segregation energy is the change in the activation energy of the flux of Re, while it's dilute and in equilibrium with the perfect crystal. A strongly bound one soon fills its sites, and then gains less.", "easiest_direction_less_the_perfect_crystal_eV": {"r²SCAN": -1.95, "PBEsol": -1.66, "RPBE": -1.6}, "agreement": "The methods agree on the sign. In r²SCAN, PBEsol and RPBE that flux has a lower activation energy along the boundary. They span 0.35 eV, or 18% of the largest."}, "log10_rates": {"about": "The common logarithm of (kT/h) exp(−E/kT), per second, with that activation energy as E. The prefactor is assumed, and entropies and correlation are left out, so it may be off by a few powers of ten.", "at_100_C": {"easiest direction": {"r²SCAN": -29.4, "PBEsol": -29.4, "RPBE": -26.5, "spread": 2.9}, "perfect crystal": {"r²SCAN": -48.8, "PBEsol": -45.3, "RPBE": -41.8, "spread": 7.0}}, "at_400_C": {"easiest direction": {"r²SCAN": -10.3, "PBEsol": -10.3, "RPBE": -8.7, "spread": 1.6}, "perfect crystal": {"r²SCAN": -21.1, "PBEsol": -19.1, "RPBE": -17.2, "spread": 3.9}}}}, "structures": {"of": "Re as an interstitial, or on a site beside an interstitial Mo atom, at the boundary, relaxed in r²SCAN", "cell_A": [[8.9117, 5.225, 0.0], [-8.9117, 5.225, 0.0], [0.0, 0.0, 25.9668]], "boundary_at_z_A": 12.98, "symbols": "Mo Mo Mo Mo Mo Mo Mo Mo Mo Mo Mo Mo Mo Mo Mo Mo Mo Mo Mo Mo Mo Mo Mo Mo Mo Mo Mo Mo Mo Mo Mo Mo Mo Mo Mo Mo Mo Mo Mo Mo Mo Mo Mo Mo Mo Mo Mo Mo Mo Mo Mo Mo Mo Mo Mo Mo Mo Mo Mo Mo Mo Mo Mo Mo Mo Mo Mo Mo Mo Mo Mo Mo Mo Mo Mo Mo Mo Mo Mo Mo Mo Mo Mo Mo Mo Mo Mo Mo Mo Mo Mo Mo Mo Mo Mo Mo Mo Mo Mo Mo Mo Mo Mo Mo Mo Mo Mo Mo Mo Mo Mo Mo Mo Mo Mo Mo Mo Mo Mo Mo Mo Mo Mo Mo Mo Mo Mo Mo Mo Mo Mo Mo Mo Mo Mo Mo Mo Mo Mo Mo Mo Mo Mo Mo Mo Mo Mo Mo Mo Mo Mo Mo Re", "lowest_form_A": [[-4.46, 6.32, 0.65], [-2.23, 10.14, 0.96], [-4.46, 8.68, 1.87], [-4.46, 6.07, 24.1], [-2.23, 7.52, 25.01], [-4.46, 8.94, 25.31], [0.0, 1.1, 0.65], [2.23, 4.91, 0.96], [0.0, 3.46, 1.87], [0.0, 0.85, 24.1], [2.23, 2.3, 25.01], [0.0, 3.71, 25.31], [0.0, 6.32, 0.65], [2.23, 10.14, 0.96], [0.0, 8.68, 1.87], [0.0, 6.07, 24.1], [2.23, 7.52, 25.01], [0.0, 8.94, 25.31], [4.46, 6.32, 0.65], [6.68, 10.14, 0.96], [4.46, 8.68, 1.87], [4.46, 6.07, 24.1], [6.68, 7.52, 25.01], [4.46, 8.94, 25.31], [-2.23, 7.25, 2.44], [-4.45, 5.8, 3.14], [-2.23, 9.61, 3.76], [-4.45, 8.18, 4.47], [-2.22, 6.75, 5.12], [-4.44, 5.32, 5.78], [-2.23, 9.12, 6.46], [-4.44, 7.71, 7.11], [-2.2, 6.24, 7.82], [-4.45, 10.06, 8.47], [-2.2, 8.61, 9.17], [-4.36, 7.22, 9.76], [-4.44, 9.47, 11.01], [-2.25, 7.98, 12.54], [-4.51, 6.65, 12.3], [-4.45, 9.43, 13.58], [-2.23, 5.63, 14.09], [-4.43, 7.08, 14.84], [-2.24, 8.46, 15.48], [-4.44, 9.9, 16.16], [-2.22, 6.08, 16.82], [-4.45, 7.52, 17.52], [-2.23, 8.94, 18.17], [-4.45, 10.36, 18.84], [-2.23, 6.56, 19.51], [-4.45, 7.98, 20.18], [-2.23, 9.41, 20.86], [-4.46, 5.6, 21.5], [-2.23, 7.03, 22.2], [-4.46, 8.43, 22.83], [-2.23, 9.88, 23.53], [2.23, 2.02, 2.43], [-0.01, 0.58, 3.14], [2.23, 4.39, 3.76], [-0.01, 2.96, 4.47], [2.23, 1.54, 5.08], [-0.02, 0.1, 5.78], [2.23, 3.92, 6.45], [-0.02, 2.48, 7.11], [2.23, 1.05, 7.65], [-0.01, 4.84, 8.47], [2.23, 3.47, 9.18], [-0.1, 1.98, 9.75], [2.23, 0.83, 10.06], [2.22, 5.71, 10.63], [2.23, 2.85, 12.62], [0.06, 1.43, 12.29], [0.0, 4.2, 13.57], [2.24, 0.45, 14.39], [-0.02, 1.84, 14.84], [2.23, 3.26, 15.5], [-0.01, 4.67, 16.17], [2.24, 0.87, 16.89], [0.0, 2.3, 17.52], [2.23, 3.72, 18.17], [0.0, 5.14, 18.84], [2.23, 1.34, 19.53], [0.0, 2.76, 20.18], [2.23, 4.18, 20.86], [-0.0, 0.37, 21.5], [2.23, 1.81, 22.2], [0.0, 3.21, 22.83], [2.23, 4.65, 23.53], [2.23, 7.25, 2.44], [0.0, 5.8, 3.14], [2.23, 9.61, 3.76], [-0.0, 8.18, 4.47], [2.23, 6.76, 5.13], [0.0, 5.32, 5.79], [2.23, 9.11, 6.45], [0.01, 7.69, 7.13], [2.22, 6.26, 7.83], [-0.01, 10.06, 8.44], [2.23, 8.64, 9.2], [0.0, 7.16, 9.8], [2.22, 7.81, 12.76], [-0.07, 9.42, 11.01], [2.23, 10.19, 12.08], [-0.01, 4.25, 11.01], [-0.05, 9.37, 13.63], [2.23, 5.59, 14.12], [-0.01, 7.04, 14.86], [2.24, 8.44, 15.51], [-0.01, 9.89, 16.2], [2.23, 6.08, 16.83], [0.0, 7.51, 17.52], [2.23, 8.93, 18.19], [-0.0, 10.36, 18.85], [2.23, 6.56, 19.52], [-0.0, 7.98, 20.18], [2.23, 9.41, 20.86], [-0.0, 5.6, 21.5], [2.23, 7.03, 22.2], [0.0, 8.43, 22.83], [2.23, 9.88, 23.53], [6.68, 7.24, 2.44], [4.46, 5.8, 3.14], [6.69, 9.61, 3.76], [4.45, 8.18, 4.47], [6.68, 6.75, 5.12], [4.45, 5.32, 5.8], [6.68, 9.12, 6.46], [4.45, 7.69, 7.14], [6.66, 6.24, 7.82], [4.47, 10.06, 8.43], [6.67, 8.61, 9.18], [4.45, 7.16, 9.79], [6.66, 5.72, 10.58], [4.53, 9.43, 11.0], [6.74, 8.0, 12.56], [4.5, 6.63, 12.3], [4.53, 9.39, 13.62], [6.71, 5.62, 14.08], [4.48, 7.05, 14.85], [6.71, 8.46, 15.48], [4.48, 9.89, 16.2], [6.69, 6.08, 16.82], [4.46, 7.51, 17.51], [6.69, 8.93, 18.17], [4.47, 10.36, 18.85], [6.69, 6.56, 19.51], [4.46, 7.98, 20.18], [6.69, 9.41, 20.86], [4.46, 5.6, 21.5], [6.69, 7.03, 22.2], [4.46, 8.43, 22.83], [6.68, 9.88, 23.53], [-2.2, 5.72, 10.58], [-0.04, 6.62, 12.32]], "top_of_the_easiest_route_A": [[-4.46, 6.32, 0.65], [-2.23, 10.14, 0.96], [-4.46, 8.68, 1.87], [-4.46, 6.07, 24.1], [-2.23, 7.52, 25.01], [-4.46, 8.94, 25.31], [0.0, 1.1, 0.65], [2.23, 4.91, 0.96], [0.0, 3.46, 1.87], [0.0, 0.85, 24.1], [2.23, 2.3, 25.01], [0.0, 3.71, 25.31], [0.0, 6.32, 0.65], [2.23, 10.14, 0.96], [0.0, 8.68, 1.87], [0.0, 6.07, 24.1], [2.23, 7.52, 25.01], [0.0, 8.94, 25.31], [4.46, 6.32, 0.65], [6.68, 10.14, 0.96], [4.46, 8.68, 1.87], [4.46, 6.07, 24.1], [6.68, 7.52, 25.01], [4.46, 8.94, 25.31], [-2.23, 7.23, 2.42], [-4.46, 5.78, 3.14], [-2.22, 9.59, 3.76], [-4.45, 8.15, 4.46], [-2.23, 6.71, 5.11], [-4.46, 5.28, 5.8], [-2.22, 9.07, 6.46], [-4.44, 7.62, 7.1], [-2.22, 6.19, 7.79], [-4.42, 10.01, 8.44], [-2.23, 8.55, 9.15], [-4.36, 7.07, 9.73], [-2.2, 5.66, 10.61], [-4.46, 9.45, 10.99], [-2.23, 8.03, 12.56], [-4.5, 6.69, 12.33], [-4.39, 9.54, 13.6], [-2.24, 5.72, 14.08], [-4.42, 7.14, 14.89], [-2.2, 8.54, 15.47], [-4.43, 9.99, 16.19], [-2.22, 6.16, 16.83], [-4.43, 7.58, 17.54], [-2.22, 8.99, 18.17], [-4.45, 10.42, 18.85], [-2.22, 6.6, 19.52], [-4.45, 8.02, 20.19], [-2.22, 9.44, 20.86], [-4.45, 5.63, 21.5], [-2.23, 7.05, 22.21], [-4.45, 8.45, 22.84], [-2.23, 9.89, 23.53], [2.23, 2.0, 2.43], [-0.0, 0.56, 3.14], [2.23, 4.37, 3.74], [-0.01, 2.92, 4.46], [2.23, 1.48, 5.11], [0.0, 0.05, 5.8], [2.23, 3.87, 6.37], [-0.02, 2.4, 7.1], [2.23, 0.94, 7.83], [-0.03, 4.79, 8.44], [2.23, 3.43, 8.82], [-0.1, 1.84, 9.73], [2.23, 0.14, 10.59], [0.01, 4.23, 11.0], [2.23, 2.69, 11.05], [0.05, 1.46, 12.33], [-0.05, 4.32, 13.6], [2.24, 0.49, 14.22], [-0.03, 1.91, 14.89], [2.24, 3.34, 15.72], [-0.01, 4.76, 16.2], [2.24, 0.91, 16.87], [-0.02, 2.35, 17.54], [2.23, 3.78, 18.24], [-0.0, 5.2, 18.85], [2.23, 1.38, 19.54], [-0.0, 2.79, 20.19], [2.23, 4.22, 20.87], [-0.0, 0.4, 21.5], [2.23, 1.83, 22.21], [-0.0, 3.22, 22.84], [2.23, 4.66, 23.54], [2.23, 7.24, 2.43], [-0.0, 5.79, 3.14], [2.23, 9.59, 3.76], [-0.0, 8.15, 4.47], [2.23, 6.73, 5.11], [-0.01, 5.29, 5.77], [2.22, 9.07, 6.46], [-0.0, 7.63, 7.13], [2.23, 6.23, 7.79], [-0.0, 9.97, 8.47], [2.23, 8.49, 9.18], [-0.03, 7.11, 9.78], [2.23, 5.71, 10.57], [-0.07, 9.42, 11.04], [2.24, 8.13, 12.64], [0.06, 6.7, 12.31], [0.03, 9.52, 13.59], [2.24, 5.74, 14.15], [-0.0, 7.15, 14.83], [2.24, 8.53, 15.5], [0.0, 9.97, 16.18], [2.24, 6.18, 16.84], [0.0, 7.58, 17.52], [2.23, 8.99, 18.18], [0.0, 10.41, 18.85], [2.23, 6.62, 19.53], [0.0, 8.02, 20.18], [2.23, 9.44, 20.86], [-0.0, 5.63, 21.5], [2.23, 7.06, 22.21], [-0.0, 8.45, 22.84], [2.23, 9.89, 23.53], [6.68, 7.23, 2.43], [4.46, 5.79, 3.14], [6.68, 9.59, 3.76], [4.46, 8.15, 4.47], [6.68, 6.71, 5.11], [4.46, 5.29, 5.77], [6.68, 9.07, 6.46], [4.46, 7.64, 7.13], [6.67, 6.19, 7.8], [4.46, 9.97, 8.47], [6.69, 8.55, 9.15], [4.48, 7.11, 9.78], [6.66, 5.66, 10.61], [4.53, 9.42, 11.03], [6.7, 8.03, 12.55], [4.41, 6.7, 12.31], [4.44, 9.52, 13.59], [6.72, 5.72, 14.08], [4.47, 7.15, 14.83], [6.68, 8.54, 15.47], [4.47, 9.97, 16.18], [6.69, 6.16, 16.83], [4.47, 7.58, 17.51], [6.69, 8.99, 18.18], [4.46, 10.41, 18.85], [6.68, 6.61, 19.52], [4.46, 8.02, 20.18], [6.68, 9.44, 20.86], [4.46, 5.63, 21.5], [6.68, 7.05, 22.21], [4.46, 8.45, 22.84], [6.68, 9.89, 23.53], [2.23, 3.03, 13.32]]}, "run_times": ["search for forms and paths on the learned potential PET-MAD, 38 runs (127 to 153 atoms): 2 to 3,025 s each on 8 vCPUs (AMD EPYC, Intel Xeon).", "search for forms and paths on the learned potential PET-MAD, 3 runs (151 to 153 atoms): 33 to 4,567 s each on 16 vCPUs (Intel Xeon).", "force constants on the learned potential PET-MAD, from which DFT's optimiser starts, 36 runs (151 to 153 atoms): 36 to 431 s each on 8 vCPUs (AMD EPYC, AMD EPYC 9755, Intel Xeon).", "r²SCAN relaxations of forms, paths and saddles in the DFT code, 44 runs (151 to 153 atoms): 11 to 270 s each on one H100.", "r²SCAN single point, with a search for lower electronic states, in the DFT code, 29 runs (127 to 153 atoms): 36 to 60 s each on one H100.", "PBEsol stresses of the perfect crystal, for its lattice, in the DFT code (1 atoms): 5 s on 16 vCPUs (AMD EPYC).", "PBEsol single point, with a search for lower electronic states, in the DFT code, 16 runs (127 to 153 atoms): 21 to 32 s each on one H100.", "RPBE stresses of the perfect crystal, for its lattice, in the DFT code (1 atoms): 4 s on 16 vCPUs (AMD EPYC).", "RPBE single point, with a search for lower electronic states, in the DFT code, 16 runs (127 to 153 atoms): 18 to 31 s each on one H100.", "r²SCAN single point, with a search for lower electronic states, in the DFT code (152 atoms): 46 s on one H200.", "r²SCAN relaxations of forms, paths and saddles in the DFT code, 4 runs (127 to 128 atoms): 385 to 921 s each on 8 vCPUs (AMD EPYC 9755).", "r²SCAN single point, with a search for lower electronic states, in the DFT code (128 atoms): 265 s on 16 vCPUs (AMD EPYC).", "PBEsol single point, with a search for lower electronic states, in the DFT code (128 atoms): 200 s on 16 vCPUs (AMD EPYC).", "RPBE single point, with a search for lower electronic states, in the DFT code (128 atoms): 136 s on 16 vCPUs (AMD EPYC)."]}